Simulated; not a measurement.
{"formula": "Ba2YAlO5", "space_group": "P2_1/c", "property": "spin–orbit splittings at the band edges", "method": {"name": "r²SCAN with spin–orbit coupling", "program": "dft", "known_error": "In our tests on 11 semiconductors with no atom heavier than tellurium, r²SCAN's split-off energies were typically 5% under the measured ones (in Carrier and Wei, arXiv:cond-mat/0403409), while its gaps are usually too narrow, and its spin splittings have had only one test against measurement (Sakano et al., arXiv:1205.3005)."}, "notes": ["The bands, and so the gap, were made self-consistent with spin–orbit coupling, with no atom moved.", "The crystal has an inversion, which with time reversal keeps every level twofold, so no band's spins are split.", "Coordinates of k are in the reciprocal axes of the conventional cell.", "The remaining notes are on the crystal's structure and ground state.", "The gap in r²SCAN is typically 20 to 30% too narrow, by our tests."], "structure": {"cell": {"a": 7.654, "b": 6.026, "c": 14.532, "beta": 120.25}, "sites": [["Ba", "4e", 0.1195, 0.2461, 0.1231], ["Ba", "4e", 0.3658, 0.7443, 0.3496], ["Y", "4e", 0.1397, 0.2494, 0.874], ["Al", "4e", 0.3365, 0.74, 0.082], ["O", "4e", 0.0185, 0.534, 0.7669], ["O", "4e", 0.172, 0.739, 0.6341], ["O", "4e", 0.2595, 0.5442, 0.4858], ["O", "4e", 0.2823, 0.0202, 0.516], ["O", "4e", 0.4008, 0.2398, 0.8292]], "relaxed_in": "r²SCAN", "starting_structure": "a guess, made by putting other elements into another crystal's structure, and relaxing or resizing it with learned potentials"}, "values": {"r²SCAN_gap_without_the_coupling_eV": 4.49, "r²SCAN_gap_with_the_coupling_eV": 4.48, "valence_top_at": "zone-boundary point k = (0.5, 0, 0)", "conduction_bottom_at": "Γ", "valence_spin_splitting_meV": 0, "valence_spin_splitting_coefficient_α_eV_Å": 0, "conduction_spin_splitting_meV": 0, "conduction_spin_splitting_coefficient_α_eV_Å": 0}, "ground_state": {"method": "r²SCAN", "program": "dft", "energy_above_hull_meV_per_atom": 0, "magnetic_order": "none"}, "notes_on_the_results": {"notes": ["Without the coupling, neither edge is a threefold level that lies clear of the other bands, so no split-off energy is given."]}, "run_times": {"this_property": ["r²SCAN+SOC single point with band energies (36 atoms, 18 k-points, with a search for the band edges over many further k-points): 55 s on 16 vCPUs (AMD EPYC)."]}}